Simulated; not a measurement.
{"formula": "AlWO4", "space_group": "P2_1/c", "property": "orbital make-up of the electronic states", "method": {"name": "r²SCAN+U (U = 3 eV on W), with Löwdin's projections of the states", "program": "our DFT code", "known_error": "In our tests on eleven compounds of Cr to Ni, VASP's U, which acts on other orbitals than our DFT code's, gave the d states 1 to 9 points more of the valence edge, in one made the lowest empty state another band's, and moved the d states' centre up by up to 0.4 eV and the anion's p down by up to 0.6 in the five where those were compared, while another choice of orbitals often changes a share by 10 to 60% of itself."}, "notes": ["Our DFT code projects the states on free atoms' orbitals, made orthogonal by Löwdin's method, and our own script averages over energy, so counts and shares are approximate.", "A shell's centre is the mean energy of the middle 80% of its filled states, over all its element's atoms, and its marks are the means around their 10% and 90% points. Its count includes its share of the bonds, so a formally empty shell has one too.", "What a shell has below the lowest energy that is counted, as in the 2s bands of N, O and F, is left out, so its count can be short.", "Energies are from the valence-band top, and states are counted down to −12 eV. A shell may have gaps between its marks, so its centre is a mean and needn't be a level. Weight in a distant band can pull a mark far out, and the centre too.", "The U lowers the filled states of the shell that it acts on and raises the empty ones, so these figures depend on its size.", "The shares of the highest filled and the lowest empty state are means over any states that are degenerate with them. Those within 0.3 eV can differ, since a flatter band nearby can outweigh that state.", "The rest of the states lies in shells that aren't named, such as most elements' outer s, or in no orbital, as between the atoms. Most metals' empty p shells aren't projected on, so their neighbours' counts and shares take in part of that weight.", "These states are calculated without spin–orbit coupling, which would split W 5d.", "The remaining notes are on the crystal's structure and ground state.", "The gap in r²SCAN+U may be too narrow, but a U on Mo or W can also open a gap in a crystal that is really a metal.", "The magnetic orders were compared without spin–orbit coupling, which is strong on W, and can change which is lowest.", "r²SCAN+U can choose the wrong magnetic order, or give one to a crystal that really has none.", "A U can give moments to a compound with one d electron that really has none, as it does the metal SrVO₃, and VO₂, whose ions really pair."], "caution": "The crystal's structure or ground state is in some doubt; see the notes after the results.", "values": {"filled_shells": {"Al 3p": {"electrons_per_atom": 0.6, "centre_eV": -5.08, "lower_mark_eV": -7.3, "upper_mark_eV": -2.5}, "W 5d": {"electrons_per_atom": 3.2, "centre_eV": -4.67, "lower_mark_eV": -7.7, "upper_mark_eV": -0.3}, "O 2p": {"electrons_per_atom": 5.0, "centre_eV": -4.05, "lower_mark_eV": -7.0, "upper_mark_eV": -1.7}}, "shares_within_0.3_eV_of_the_valence_band_top_percent": {"W 5d": 59, "O 2p": 35, "Al 3p": 2, "the rest": 4}, "shares_within_0.3_eV_of_the_conduction_band_bottom_percent": {"W 5d": 86, "O 2p": 12, "the rest": 2}, "shares_of_the_highest_filled_state_percent": {"W 5d": 56, "O 2p": 39, "Al 3p": 2, "the rest": 3}, "shares_of_the_lowest_empty_state_percent": {"W 5d": 88, "O 2p": 9, "the rest": 2}}, "structure": {"cell": {"a": 5.405, "b": 4.499, "c": 5.431, "beta": 112.84}, "sites": [["Al", "2a", 0, 0, 0], ["W", "2d", 0.5, 0, 0.5], ["O", "4e", 0.1468, 0.197, 0.3392], ["O", "4e", 0.3404, 0.6929, 0.64]], "relaxed_in": "r²SCAN+U (U = 3 eV on W)", "starting_structure": "a calculated one from the Alexandria database"}, "ground_state": {"method": "r²SCAN+U", "program": "our DFT code", "energy_above_hull_meV_per_atom": 51, "magnetic_order": "antiferromagnetic"}, "notes_on_the_results": {"notes": ["The remaining notes are on the crystal's structure and ground state.", "The crystal lies 51 meV per atom above another structure of this formula, a measured one (COD 1544388) in space group C2/m.", "The electrons with a U may settle in several states, and this is the lowest that a search found in this cell."]}, "run_times": {"this_property": ["Our DFT code, r²SCAN+U single point with density of states (24 atoms, 126 k-points, 858-point k-mesh for the density of states, spin-polarised): 78 s on 16 vCPUs (AMD EPYC)."]}}